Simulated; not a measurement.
{"title": "On bare bixbyite Y₂O₃(111), one Y atom takes 1 acnac", "sort": "removal by an acid", "process": "A model of a step in thermal atomic layer etching. Materials and reagents are varied systematically, so this pair needn't be a known or workable etch.", "surface": "bare bixbyite Y₂O₃(111). The reacting atom is one of the top Y atoms, chosen for its low coordination. It starts with 5 O as neighbours.", "notation": "Each energy is that of its equation's right side less the left, so it's negative where energy is released. What isn't in square brackets is a gas. acnac is 4-iminopent-2-en-2-olate.", "series": [{"series": "On oxides, a metal atom takes 1 acnac", "what_changes": "the surface", "here": "bare bixbyite Y₂O₃(111)"}, {"series": "On the (111) face of a bixbyite oxide, a metal atom takes 1 acnac", "what_changes": "the compound", "here": "Y₂O₃"}, {"series": "On bare bixbyite Y₂O₃(111), one Y atom takes 1 of an anionic ligand", "what_changes": "the ligand", "here": "acnac"}, {"series": "On bare bixbyite Y₂O₃(111), one Y atom takes one acnac after another", "what_changes": "their number", "here": 1}], "method": {"slab": "The slab was cut from the bulk crystal, with 3 trilayers, of which the lowest is held. Its back is bare and relaxed. For this record DFT relaxed all but the 40 held atoms of the slab's 120 (Y₄₈O₇₂), in a periodic cell of 14.97 by 14.97 Å at 120° (1.94 nm²) that is 27.5 Å high.", "dft": "Plane-wave PAW DFT in our DFT code, with a cutoff of 570 eV (around which the plane waves fade out), the Γ point alone, Gaussian smearing of 0.02 eV and a dipole correction. Each gas is one molecule in a box, at the same cutoff. Structures were converged on r²SCAN+rVV10's own forces, to 0.03 eV/Å unless a doubt says otherwise, by our optimiser, in which a learned potential only chooses the next point. Each energy is then a single point with a search for lower electronic states, magnetic ones included. The values in HSE06-D3(BJ), rev-vdW-DF2, RPBE and ωB97M-V are such single points on r²SCAN+rVV10's structures, and not those methods' own minima or saddles. RPBE has no dispersion term, so can put a state that dispersion binds, as it does a large adsorbed molecule, far too high.", "search": "Each changed surface was searched with the potential PET-MAD-S 1.6, learned from r²SCAN without spin, with D3(BJ) added, in 432 relaxations from random starts, short hot dynamics, ligands placed anew, hops of anions and hops of protons. Only forms in which every ligand is whole and bonded to the reacting atom, and no other metal atom has moved by over 1.6 Å, were counted. Those counts include a deeper search, from new starts and with more moves of anions, for the surface with 1 acnac on its Y atom and 1 H on its O atoms. Molecules' shapes and spins were searched with the learned potential OrbMol-v2. DFT relaxed the lowest one or few of each, and its own lowest is given. A lower form may exist."}, "known_errors": ["This sort missed our check against whether acetylacetone etches oxide powders continuously, a little or not at all, which tests only an order. Over 9 cases, the energy of an atom's whole removal from one flat face in r²SCAN+rVV10 put 7 of 20 like pairs (35%) in the measured order, where the mark was 75% and chance gives 50%. So these energies alone don't tell which oxides an acid etches. No other acid was tested. Split afterwards, 4 of 6 pairs of one valence were right, but only 3 of the other 14. The likely reason is that these energies lack the entropy of the gas that is used up, and so favour a metal that takes more ligands.", "A search with twice the effort and another seed led DFT to a form of one of the changed surfaces over 0.1 eV lower in 11 of 46 repeated cases (by up to 1.33 eV). Those repeats were made without any deeper search. On halides, slabs with 1.5 to 2.1 times the atoms changed 12 cases' energies by 0.076 eV on average (2.1% of their mean size), and by at most 0.22. VASP, on the same structures and where it found the same total moments, changed 26 cases' energies by 0.035 eV on average (1.3% of their mean size), and by at most 0.18. A finer k-mesh changed 24 cases' energies by 0.007 eV on average (0.2% of their mean size), and by at most 0.08.", "With two or more ligands on the atom, one search alone can miss a far lower form. ", "Molecules and crystals passed our check of the changes between like cases, against measured or tabulated enthalpies, which include the vibrations that these energies lack. r²SCAN+rVV10's mean errors, with their shares of the enthalpies' mean size, were 0.17 eV (5%) for 19 sublimations of halides, 0.10 eV (9%) for 13 gaseous dimers and adducts, 0.31 eV (33%) for 9 gas reactions that each exchange two to four F for Cl (half of it from InF₃ alone) and 0.33 eV (35%) for 4 reactions that form gaseous acetylacetonates. In the first two groups its values mostly lie above the enthalpies. On r²SCAN+rVV10's structures the four shares were 4, 8, 50 and 52% in HSE06-D3(BJ); 11, 10, 39 and 46% in rev-vdW-DF2; 43, 42, 41 and 53% in RPBE; 4, 5, 35 and 24% in ωB97M-V.", "Energies are electronic ones, extrapolated to no smearing, with no zero-point, thermal or entropy terms and no spin–orbit coupling. They hold for this slab and coverage, and the slab's size wasn't varied for this case.", "These are differences between minima. No barrier was calculated, nor any decomposition of the ligands, and each gas is the one written molecule, though some would condense or form larger ones."], "values": [{"quantity": "energy to take up the last ligand from its acid", "definition": "[the starting surface] + Hacnac → [the surface with 1 acnac on its Y atom and 1 H on its O atoms]", "eV": {"r²SCAN+rVV10": -2.4, "HSE06-D3(BJ)": -2.42, "rev-vdW-DF2": -2.01, "RPBE": -0.69, "ωB97M-V": -2.59}, "agreement": "The 4 methods with dispersion agree on the sign, and span 0.58 eV, or 24% of r²SCAN+rVV10's value. RPBE, without dispersion, has the same sign as r²SCAN+rVV10."}], "notes": ["In the search for the surface with 1 acnac on its Y atom and 1 H on its O atoms, the learned potential met a form 0.62 eV below its own lowest, in which a ligand was no longer bonded to the reacting atom, and which DFT didn't calculate. That form was passed over, so the state may be metastable."], "states": {"about": "All of these are r²SCAN+rVV10's, unless a key names another method. An atom's number is its place in the cell, and a bonded neighbour is any atom within about 1.3 times the sum of the covalent radii. A slab's gap and edges are those of the whole thin slab at its k-points, surface states and underside included, so they aren't the material's own. The dipole is the whole cell's, and is positive where its positive end is on top. Numbers differ from state to state. Positions are those of the reacting atom, its ligands and their bonded neighbours, or of the atoms around a vacancy, with the vacuum along +z.", "each": [{"state": "the starting surface", "formula": "Y₄₈O₇₂", "bonded_neighbours_Å": {"Y106": "O115 2.18, O80 2.20, O111 2.24, O109 2.24, O88 2.40"}, "bonds_that_tie_it_to_the_surface_Å": {"Y106": [2.18, 2.2, 2.24, 2.24, 2.4]}, "bader_charges_e": {"Y106": 2.19}, "gap_eV": {"r²SCAN+rVV10": 3.51, "HSE06-D3(BJ)": 4.38}, "band_edges_from_the_vacuum_eV": {"r²SCAN+rVV10": {"highest_filled": -5.7, "lowest_empty": -2.19}, "HSE06-D3(BJ)": {"highest_filled": -6.37, "lowest_empty": -1.99}}, "dipole_e_Å": 0.0, "positions_Å": "O80 9.28 3.36 11.06; O88 9.46 0.75 12.39; Y106 9.36 3.00 13.22; O109 7.29 2.23 13.59; O111 9.39 5.20 13.59; O115 11.37 2.33 13.72"}, {"state": "the surface with 1 acnac on its Y atom and 1 H on its O atoms", "formula": "Y₄₈C₅H₉NO₇₃", "other_starts_relaxed_by_dft_lie_higher_by_eV": [0.0, 0.05, 0.05], "bonded_neighbours_Å": {"Y106": "O115 2.20, O109 2.23, O80 2.25, O111 2.25, O88 2.43, O121 2.44", "H136": "O118 0.96"}, "bonds_that_tie_it_to_the_surface_Å": {"Y106": [2.2, 2.23, 2.25, 2.25, 2.43]}, "ligands'_bonds_to_metal_atoms_Å": ["acnac: O121–Y99 2.85, O121–Y106 2.44, N127–Y99 2.56"], "rise_from_its_starting_place_Å": 0.05, "bader_charges_e": {"Y106": 2.22, "O121": -1.28, "N127": -1.28, "sum over the ligands": -0.84}, "gap_eV": {"r²SCAN+rVV10": 3.35, "HSE06-D3(BJ)": 4.31}, "band_edges_from_the_vacuum_eV": {"r²SCAN+rVV10": {"highest_filled": -5.23, "lowest_empty": -1.88}, "HSE06-D3(BJ)": {"highest_filled": -5.89, "lowest_empty": -1.57}}, "dipole_e_Å": 0.49, "positions_Å": "O80 9.27 3.37 11.06; O88 9.53 0.75 12.33; Y99 7.54 0.03 13.21; Y103 11.45 0.24 13.22; Y106 9.31 2.98 13.27; O109 7.22 2.22 13.34; O111 9.37 5.20 13.62; O115 11.40 2.39 13.64; O118 13.23 -1.08 14.23; O121 9.09 1.43 15.15; C122 10.09 1.17 15.86; C123 10.72 2.28 16.66; C124 10.62 -0.14 16.02; C125 9.91 -1.32 15.72; C126 10.37 -2.59 16.39; N127 8.88 -1.37 14.89; H128 10.09 2.46 17.54; H129 11.73 2.04 16.99; H130 10.74 3.19 16.07; H131 11.46 -0.24 16.69; H132 11.00 -2.39 17.26; H133 9.51 -3.18 16.71; H134 10.95 -3.20 15.69; H135 8.40 -2.27 14.98; H136 13.30 -1.18 15.18"}, {"state": "Hacnac", "formula": "C₅H₉NO", "bonded_neighbours_Å": {"H1": "N8 1.02"}, "bader_charges_e": {"H1": 0.51, "O2": -1.21, "N8": -1.28}}]}, "run_times": ["r²SCAN+rVV10 relaxation in our DFT code, with the learned potential PET-MAD choosing the steps, 5 runs (120 to 136 atoms): 65 to 159 s each on 16 vCPUs (AMD EPYC, Intel Xeon).", "r²SCAN+rVV10 single point in our DFT code, with a search for lower electronic states, 5 runs (120 to 136 atoms): 183 to 568 s each on 16 vCPUs (AMD EPYC, Intel Xeon).", "search for low forms with the learned potential PET-MAD and D3(BJ), 4 runs (122 to 136 atoms): 1,650 to 3,117 s each on 16 vCPUs (AMD EPYC, Intel Xeon).", "search for low forms with the learned potential PET-MAD and D3(BJ) (120 atoms): 2,345 s on 32 vCPUs (AMD EPYC).", "rev-vdW-DF2 single point in our DFT code, with a search for lower electronic states, 2 runs (120 to 136 atoms): 75 to 190 s each on 16 vCPUs (AMD EPYC, Intel Xeon).", "RPBE single point in our DFT code, with a search for lower electronic states, 2 runs (120 to 136 atoms): 60 to 79 s each on 16 vCPUs (AMD EPYC).", "HSE06-D3(BJ) single point in our DFT code, with a search for lower electronic states (120 atoms): 18 s on one H200.", "ωB97M-V single point in our DFT code, with a search for lower electronic states (120 atoms): 44 s on one H200.", "HSE06-D3(BJ) single point in our DFT code, with a search for lower electronic states (136 atoms): 24 s on one H100.", "ωB97M-V single point in our DFT code, with a search for lower electronic states (136 atoms): 71 s on one H100.", "search for a molecule's low forms with the learned potential OrbMol-v2 (16 atoms): 68 s on 8 vCPUs (Intel Xeon).", "r²SCAN+rVV10 relaxation of a molecule in our DFT code, with the learned potential OrbMol-v2 choosing the steps (16 atoms): 30 s on 16 vCPUs (AMD EPYC).", "r²SCAN+rVV10 single point of a molecule in our DFT code, with a search for lower electronic states (16 atoms): 53 s on 8 vCPUs (AMD EPYC).", "rev-vdW-DF2 single point of a molecule in our DFT code, with a search for lower electronic states (16 atoms): 33 s on 8 vCPUs (AMD EPYC).", "RPBE single point of a molecule in our DFT code, with a search for lower electronic states (16 atoms): 18 s on 8 vCPUs (AMD EPYC).", "HSE06-D3(BJ) single point of a molecule in our DFT code, with a search for lower electronic states (16 atoms): 19 s on one H200.", "ωB97M-V single point of a molecule in our DFT code, with a search for lower electronic states (16 atoms): 20 s on one H200."]}